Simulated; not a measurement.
{"formula": "La2Cl5", "space_group": "P2_1/m", "property": "band gap and magnetic moments under pressure", "method": {"name": "r²SCAN+rVV10, from cells of slightly less and more volume with the shape and atoms relaxed, at 0 K", "program": "dft", "known_error": "In our tests of r²SCAN on nine mostly stiff crystals without moments, the gap's dE/d ln V was on average 1.0 eV from the measured one and its dE/dP 7 meV per GPa, though a soft crystal's error per GPa can be many times that, and those tests say nothing of a magnet's slopes."}, "notes": ["The remaining notes are on the crystal's structure and ground state.", "r²SCAN+rVV10 can choose the wrong magnetic order, or give one to a crystal that really has none."], "caution": "Some of these results are doubtful; see the notes after them.", "structure": {"cell": {"a": 7.339, "b": 4.164, "c": 12.683, "beta": 92.62}, "sites": [["La", "2e", 0.0651, 0.25, 0.3369], ["La", "2e", 0.569, 0.25, 0.8393], ["Cl", "2e", 0.1486, 0.25, 0.5684], ["Cl", "2e", 0.3126, 0.25, 0.0128], ["Cl", "2e", 0.6795, 0.25, 0.2318], ["Cl", "2e", 0.6576, 0.25, 0.6191], ["Cl", "2e", 0.9572, 0.25, 0.8243]], "relaxed_in": "r²SCAN+rVV10", "starting_structure": "a calculated one, made by putting other elements into a structure from the Materials Project or the Crystallography Open Database and relaxing it with the learned potential PET-OMat"}, "values": {"gap_slope_with_pressure_meV_per_GPa": -4.3, "gap_slope_with_log_volume_eV": 0.14, "least_direct_gap_slope_with_log_volume_eV": -0.12, "log_moment_slope_with_log_volume": 0.06, "hydrostatic_bulk_modulus_GPa": 33.3}, "ground_state": {"method": "r²SCAN+rVV10", "program": "dft", "energy_above_hull_meV_per_atom": 9, "band_gap_eV": 0.87, "magnetic_order": "antiferromagnetic", "kind_of_order_is_decided_in_this_method": false}, "notes_on_the_results": {"notes": ["With 2% less and more volume (steps of 0.02 in ln V), and the shape and atoms relaxed, in the same magnetic order, the pressure changes by +0.71 and −0.63 GPa, which is a bulk modulus of 33.3 GPa. Each 1% of volume changes a by 0.38%, b by 0.20% and c by 0.41%, and the angles too.", "The r²SCAN+rVV10 gap changes by −2 meV when squeezed and by +3 meV when stretched, so dE/d ln V is 0.14 eV and dE/dP is −4.3 meV per GPa.", "The least direct gap changes by +2 meV when squeezed and by −3 meV when stretched, so its dE/d ln V is −0.12 eV and its dE/dP is 3.5 meV per GPa.", "The integral of the spin density's size, which is 0.14 μB per atom, changes by −0.12% when squeezed and by +0.11% when stretched, so d ln m/d ln V is 0.06.", "A slope of under 1 eV in the volume is within the method's error, so even its sign is unsure.", "The remaining notes are on the crystal's structure and ground state.", "The magnetic order is undecided, since the lowest states are too close to rank with confidence.", "The gap depends on the order: in r²SCAN+rVV10 and on the same k-points, another state, with a net moment of 1.0 μB per formula unit, has a gap that is 0.20 eV narrower.", "Where a spin is spread over several atoms, as here, the gap in r²SCAN+rVV10 was typically about half of HSE06's in our tests."]}, "run_times": {"this_property": ["r²SCAN+rVV10 relaxation in a fixed cell, 7 runs (28 atoms, 56 k-points, spin-polarised): from 34 s (1 step) to 2.0 min (4 steps) on 16 vCPUs (Intel Xeon), summing to 9.5 min.", "r²SCAN+rVV10 single point with band energies, 3 runs (28 atoms, 56 k-points, bands at 25 k-points, spin-polarised): 41 to 54 s each on 16 vCPUs (Intel Xeon), summing to 2.3 min.", "Together these used 3.2 vCPU-hours."]}}